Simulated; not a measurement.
{"formula": "TlZnRhF6", "space_group": "Imma", "property": "relaxed structure and formation energy", "method": {"name": "r²SCAN", "program": "our DFT code", "known_error": "On oxides and halides in our tests, it missed measured formation enthalpies by 0.07 eV per atom and volumes by 1% on average. Its competing phases and elements may have used any of our builds. Put on one zero, their energies agreed within 0.13 meV per atom in nine of ten, but about one magnetic run in fifty ended in another state."}, "notes": ["A learned potential took the relaxation's first steps, and DFT finished it. No distortion of lower symmetry was looked for, except any that an order of spins or orbitals brings, so the crystal may be unstable against one.", "The values with spin–orbit coupling rest on a further run, with no atom moved. All the others leave it out. In our tests on six compounds, our DFT code and VASP differed by 0.01 eV per atom on average in the coupling's effect on the formation energy.", "The hull is built from a list of measured and predicted phases of these elements, in the same method. Most of those were relaxed by a learned potential and then loosely by DFT, which in a few left the potential's cell as it was.", "In our tests the cohesive energies of 22 transition metals missed by 0.4 eV per atom on average, and a compound carries its elements' errors in proportion.", "Without spin–orbit coupling, which lowers free atoms of Tl, Pb, Bi and Po, the cohesive energy is too high.", "A label such as F1 counts that element's sites, in the structure's order.", "The formation energy is relative to hcp Tl, hcp Zn, fcc Rh and F₂ molecules.", "Our list of phases has no other structure of this formula, so none was compared.", "In our tests on compounds of Rh, Ir, Pd, Pt or Au with oxygen or a halogen, the gap in r²SCAN was typically 30 to 50% narrower than HSE06's, which may itself be too wide."], "values": {"formation_energy_eV_per_atom": -2.123, "energy_above_hull_meV_per_atom": 6, "cohesive_energy_eV_per_atom": 3.71, "band_gap_eV": 1.8, "gap_is_direct": false, "least_direct_gap_eV": 1.82, "density_g_per_cm3": 5.8, "volume_Å3_per_atom": 15.47, "magnetic_order": "none", "formation_energy_with_spin_orbit_eV_per_atom": -2.102, "band_gap_with_spin_orbit_eV": 1.76, "least_direct_gap_with_spin_orbit_eV": 1.79, "dimensions_of_bonding": 3, "is_polar": false, "nearest_neighbours_Å": {"Zn–F": 1.95, "Rh–F": 1.97, "Tl–F": 2.7}, "neighbours": {"Tl": "5 F (1 at 2.70 and 4 at 3.10 Å) [4 more F at 3.30 Å]", "Zn": "6 F (2 at 1.95 and 4 at 2.03 Å) [ZnF₆ octahedron, angles 84 to 96°]", "Rh": "6 F (4 at 1.97 and 2 at 1.99 Å) [RhF₆ octahedron, angles 83 to 97°]", "F1": "2 Zn at 1.95 Å (136° apart) and 1 Tl at 2.70 Å", "F2": "2 Rh at 1.99 Å (132° apart)", "F3": "1 Rh at 1.97 Å, 1 Zn at 2.03 Å (Rh–F–Zn 133°) and 1 Tl at 3.10 Å"}, "shortest_distances_of_other_pairs_Å": {"Rh–Rh": 3.63, "Zn–Zn": 3.63, "Zn–Rh": 3.68, "Tl–Zn": 3.88, "Tl–Tl": 3.96}, "lowest_mixture_of_other_formulas": [{"formula": "TlRhF4", "space_group": "C2/c", "share_of_atoms": 0.667, "formation_energy_eV_per_atom": -1.897, "structure_is_from": "OQMD"}, {"formula": "ZnF2", "space_group": "P4_2/mnm", "share_of_atoms": 0.333, "formation_energy_eV_per_atom": -2.591, "structure_is_from": "the Materials Project"}], "energy_above_that_mixture_meV_per_atom": 6}, "structure": {"cell": {"a": 7.261, "b": 7.26, "c": 10.567}, "sites": [["Tl", "4e", 0, 0.25, 0.5745], ["Zn", "4c", 0.25, 0.25, 0.25], ["Rh", "4a", 0, 0, 0], ["F", "4e", 0, 0.25, 0.3185], ["F", "4e", 0, 0.25, 0.9236], ["F", "16j", 0.2038, 0.0501, 0.1189]], "relaxed_in": "r²SCAN", "before_relaxation": {"source": "a calculated one from the Alexandria database", "space_group": "Imma", "cell": {"a": 7.39, "b": 7.392, "c": 10.735}, "sites": [["Tl", "4e", 0, 0.25, 0.5807], ["Zn", "4c", 0.25, 0.25, 0.25], ["Rh", "4a", 0, 0, 0], ["F", "4e", 0, 0.25, 0.3203], ["F", "4e", 0, 0.25, 0.9255], ["F", "16j", 0.2034, 0.0475, 0.1198]]}}, "notes_on_the_results": {"notes": ["Through its 5 F, Tl shares corners with 6 Zn and 4 Rh. Through its 6 F, Zn shares corners with 6 Tl, 2 Zn (Zn–F–Zn 136°) and 4 Rh. Through its 6 F, Rh shares corners with 4 Tl, 4 Zn and 2 Rh (Rh–F–Rh 132°).", "No moments survive from a start with parallel spins.", "The band gap is indirect, from the zone-boundary point k = (0.5, 0, 0.5) to Γ. The least direct gap lies at Γ. Here k is in the reciprocal axes of the conventional cell."]}, "run_times": {"relaxation_and_ground_state": ["The learned potential PET-MAD, first guess at the structure, which DFT may not use (18 atoms): 12 s on 4 vCPUs (AMD EPYC).", "Our DFT code, r²SCAN single point, 2 runs (18 atoms): 7 s (3×3×3 k-mesh) and 26 s (48 k-points, spin-polarised) on 4 vCPUs (Intel Xeon).", "Our DFT code, r²SCAN relaxation, 2 runs (18 atoms): 11 s (5×5×5 k-mesh, 2 steps) and 13 s (48 k-points, 6 steps) on 16 vCPUs (Intel Xeon).", "Our DFT code, r²SCAN single point with band energies (18 atoms, 48 k-points, bands at 63 k-points): 7 s on 16 vCPUs (AMD EPYC).", "Our DFT code, r²SCAN single point with band energies (18 atoms, 48 k-points, bands at 32 k-points): 13 s on 4 vCPUs (Intel Xeon).", "Our DFT code, r²SCAN+SOC single point with band energies (18 atoms, 3×3×3 k-mesh, bands at 11 k-points): 14 s on 16 vCPUs (Intel Xeon).", "Together these used 16 vCPU-minutes."]}}